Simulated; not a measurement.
{"material": "amorphous Si₂₆Ge₁₂S₅₃Te₉", "family": "selector and phase-change alloys", "design": {"base": "S", "second": "Ge", "second_percent": 12, "third": "Te", "third_percent": 9, "fourth": "Si", "fourth_percent": 26}, "nominal_atomic_percent": {"Ge": 12.0, "S": 53.0, "Si": 26.0, "Te": 9.0}, "method": "One cell of this glass, which learned potentials quenched from the melt and DFT then relaxed. One cell's values scatter about the glass's. The melts were cooled under a load, which was chosen to bring six trial glasses near their measured densities. So fast a quench leaves more disorder than a real glass has, and the composition may really crystallise or unmix. VASP then calculated the cells in r²SCAN+rVV10 at one k-point, without spin. A cell counts as relaxed if no force is over 0.15 eV/Å. A learned potential proposes how the ions follow a strain or a field, and directions in which it slides are pinned. That can leave one cell's modulus a fifth too high. The moduli are Voigt's averages, an upper bound. Neighbours are counted within 0.4 Å of the sum of their covalent radii but not across four-membered rings, and their means are over the atoms. The mean bond length averages each kind of bond's median. The formation energy is from the elements' crystals and molecules, whose runs had their own cutoff and k-meshes, with no correction. The electrons' responses are plain r²SCAN's. The spectrum is of independent electrons on a finer mesh, with the empty bands raised by HSE06's shift. Tauc's line is fitted where α is 100,000 to 400,000 per cm. The index is at 1550 nm, from that spectrum alone. The index leaves out the defects' absorption, below the Tauc gap or under 0.25 eV in r²SCAN. A nearly gapless cell's index can be a fifth from the others'.", "check_against_measurements": {"summary": "Against measurements on chalcogenide films and glasses, this method's mean error, and its root-mean-square error in a change, were: density 3% low and 4% (32 cases, and 1 with no value); Young's modulus 14% low and 20% (32 cases); index 7% high and 11% (18 cases); dielectric constant κ 4% high and 24% (8 cases, and 2 with no value); Tauc gap 22% low and 29% (27 cases). Over amorphous materials of all sorts, they were 1% high and 2% for 50 bond lengths, and 1% high and 13% for 53 coordination numbers. Between like materials the Tauc gap did no better than predicting no change. There were too few cases to judge dielectric constant κ. No formation energy or thermal conductivity was compared.", "properties": {"density": {"bar": "met", "least_change_taken_as_resolved": "10%"}, "Young's modulus": {"bar": "missed, with an error in a change of 20%, against a bar of 13% and 44% for predicting no change", "least_change_taken_as_resolved": "22%"}, "refractive index": {"bar": "missed, with an error in a change of 11%, against a bar of 3.5% and 22% for predicting no change", "least_change_taken_as_resolved": "13%"}, "mean bond length": {"bar": "missed, with an error in a change of 2.7% among films, against a bar of 2% and 22% for predicting no change", "least_change_taken_as_resolved": "4%"}, "mean coordination number": {"bar": "missed, with an error in a change of 13% (15% among films), against a bar of 10% and 69% for predicting no change", "least_change_taken_as_resolved": "17%"}}, "failed": {"Tauc gap, between like materials": "an error in a change of 29%, against a bar of 9% and 24% for predicting no change"}}, "atoms_in_the_cell": {"Ge": 12, "S": 53, "Si": 26, "Te": 9}, "density_g_per_cm3": 2.624, "youngs_modulus_gpa": 16.561, "mean_coordination": 2.74, "mean_bond_length_angstrom": 2.276, "formation_energy_ev_per_atom": -0.46, "static_dielectric_constant": 8.069, "refractive_index": 2.234, "tauc_gap_ev": 1.899, "bulk_modulus_gpa": 14.227, "shear_modulus_gpa": 6.34, "electronic_dielectric_constant": 4.941, "hse06_gap_between_levels_at_gamma_ev": 1.267, "failures": [], "structure_from_the_learned_potential": {"cubic_cell_side_angstrom": 14.069, "positions_angstrom": {"Ge": [[5.432, 4.094, 5.928], [5.601, 8.81, 0.839], [4.383, 1.36, 8.217], [6.442, 4.138, 13.514], [7.664, 7.337, 11.313], [11.354, 1.766, 7.766], [9.589, 10.982, 8.911], [11.363, 4.364, 10.226], [10.925, 12.897, 7.681], [7.191, 11.429, 9.721], [9.108, 3.194, 3.15], [7.84, 8.027, 13.734]], "S": [[0.412, 6.509, 10.296], [7.416, 12.978, 6.592], [10.564, 5.796, 4.968], [3.794, 5.024, 4.464], [1.354, 12.772, 3.401], [4.955, 1.237, 11.405], [4.224, 11.36, 4.943], [8.878, 11.589, 0.323], [3.743, 12.666, 12.813], [1.563, 2.225, 4.433], [1.427, 9.934, 5.705], [13.024, 8.447, 12.684], [8.502, 7.5, 7.093], [10.781, 0.14, 1.8], [2.054, 7.138, 13.31], [6.722, 1.77, 8.398], [10.416, 11.064, 11.005], [11.315, 3.189, 0.109], [9.759, 8.865, 2.583], [13.417, 3.901, 6.423], [9.993, 8.707, 13.415], [12.328, 10.747, 1.179], [12.616, 2.247, 9.894], [12.653, 3.839, 3.12], [3.367, 8.237, 3.278], [1.468, 10.289, 0.38], [9.773, 0.496, 9.162], [1.633, 13.391, 6.566], [12.046, 6.808, 7.664], [13.065, 9.49, 9.33], [12.831, 12.81, 9.027], [1.37, 1.16, 12.091], [0.614, 3.958, 0.238], [6.853, 8.919, 9.771], [11.139, 9.375, 5.713], [6.713, 6.929, 3.846], [4.644, 9.513, 12.877], [9.714, 7.294, 10.353], [10.237, 3.943, 8.015], [1.921, 9.658, 10.963], [4.546, 8.059, 6.298], [10.083, 12.131, 4.17], [3.842, 7.187, 10.119], [11.404, 0.148, 12.424], [2.953, 4.372, 11.538], [3.35, 1.663, 0.555], [12.824, 0.687, 4.838], [13.641, 11.859, 12.091], [13.933, 0.951, 1.222], [7.162, 12.487, 11.707], [9.679, 3.067, 11.303], [7.61, 10.172, 4.962], [8.368, 0.992, 13.925]], "Si": [[10.863, 1.405, 10.8], [0.081, 8.548, 10.865], [13.571, 10.303, 13.542], [2.557, 9.19, 12.946], [7.981, 12.267, 4.66], [11.571, 4.976, 6.678], [8.857, 8.626, 8.9], [13.103, 2.91, 1.237], [10.488, 7.457, 6.342], [1.315, 1.962, 14.061], [3.4, 9.38, 5.082], [2.278, 6.387, 11.336], [7.053, 1.041, 6.45], [0.842, 0.23, 4.791], [4.617, 6.936, 4.45], [9.644, 10.054, 4.331], [10.498, 1.208, 14.031], [8.813, 13.497, 1.301], [4.349, 5.12, 10.073], [10.299, 10.099, 0.899], [3.353, 0.68, 12.717], [13.555, 2.687, 4.645], [2.162, 11.864, 5.169], [5.179, 13.14, 11.3], [6.611, 5.55, 2.213], [12.446, 11.275, 10.41]], "Te": [[4.749, 6.058, 0.617], [4.772, 1.412, 5.429], [6.784, 13.429, 2.791], [6.5, 3.114, 2.708], [6.806, 4.869, 10.7], [8.58, 5.608, 0.558], [9.203, 1.732, 5.317], [3.529, 4.055, 7.949], [4.779, 12.146, 9.027]]}}, "structure_relaxed_by_dft": {"cubic_cell_side_angstrom": 14.121, "positions_angstrom": {"Ge": [[5.594, 4.158, 5.98], [5.685, 8.668, 0.841], [4.486, 1.433, 8.254], [6.451, 3.981, 13.677], [7.175, 7.235, 11.039], [11.401, 1.859, 7.826], [9.638, 11.117, 8.958], [11.393, 4.538, 10.212], [10.95, 12.992, 7.748], [7.217, 11.592, 9.58], [9.197, 3.499, 3.336], [7.713, 7.87, 13.501]], "S": [[0.498, 6.566, 10.257], [7.513, 13.013, 6.551], [10.606, 5.881, 5.016], [3.882, 5.038, 4.537], [1.419, 12.872, 3.509], [4.876, 1.248, 11.508], [4.293, 11.394, 4.942], [8.751, 11.484, 0.351], [3.652, 12.651, 12.73], [1.62, 2.274, 4.586], [1.511, 10.013, 5.798], [13.038, 8.464, 12.595], [8.519, 7.679, 7.033], [10.853, 14.017, 1.712], [1.999, 7.114, 13.383], [6.852, 1.809, 8.38], [10.544, 11.158, 11.035], [11.213, 3.129, 0.427], [9.88, 8.84, 2.578], [13.442, 3.975, 6.524], [9.901, 8.655, 13.366], [12.269, 10.724, 1.028], [12.703, 2.438, 9.929], [12.774, 3.844, 3.241], [3.339, 8.248, 3.344], [1.383, 10.261, 0.357], [9.879, 0.61, 9.282], [1.77, 13.471, 6.662], [12.049, 6.886, 7.732], [13.225, 9.603, 9.294], [12.912, 12.884, 8.97], [1.273, 1.095, 12.196], [0.524, 3.871, 0.259], [6.68, 9.368, 9.393], [11.213, 9.441, 5.706], [6.719, 6.986, 3.806], [4.621, 9.502, 13.018], [9.435, 7.445, 10.324], [10.23, 4.012, 8.021], [1.992, 9.641, 11.021], [4.645, 8.11, 6.308], [10.161, 12.167, 4.139], [4.015, 7.081, 10.388], [11.61, 0.286, 12.453], [2.821, 4.292, 11.575], [3.276, 1.532, 0.591], [12.956, 0.7, 4.995], [13.751, 11.876, 12.075], [13.938, 0.898, 1.338], [7.048, 12.447, 11.698], [9.848, 3.226, 11.452], [7.691, 10.208, 4.904], [8.465, 0.896, 13.91]], "Si": [[10.994, 1.567, 10.872], [0.128, 8.595, 10.837], [13.573, 10.297, 13.496], [2.547, 9.163, 13.028], [8.067, 12.288, 4.624], [11.583, 5.064, 6.734], [8.708, 8.809, 8.891], [13.119, 2.855, 1.361], [10.522, 7.558, 6.387], [1.244, 1.876, 0.047], [3.454, 9.419, 5.123], [2.297, 6.358, 11.416], [7.172, 1.03, 6.458], [0.929, 0.262, 4.918], [4.646, 6.975, 4.473], [9.732, 10.085, 4.288], [10.581, 1.128, 14.11], [8.863, 13.429, 1.22], [4.403, 4.979, 10.275], [10.244, 10.006, 0.797], [3.271, 0.609, 12.77], [13.662, 2.708, 4.785], [2.252, 11.935, 5.252], [5.13, 13.216, 11.281], [6.602, 5.555, 2.224], [12.542, 11.36, 10.385]], "Te": [[4.73, 5.982, 0.613], [4.889, 1.473, 5.473], [6.89, 13.54, 2.805], [6.63, 3.142, 2.886], [6.769, 4.398, 10.942], [8.537, 5.583, 0.562], [9.33, 1.718, 5.288], [3.663, 4.203, 8.006], [4.827, 12.5, 8.885]]}}, "run_times": ["melt and quench on a learned NEP in LAMMPS, and an anneal on PET-MAD-S 1.6, 6 runs (100 atoms): 914 to 1,375 s each on 4 vCPUs (AMD EPYC).", "r²SCAN+rVV10 relaxation in VASP, 6 runs (100 atoms): 393 to 3,324 s each on 16 vCPUs (AMD EPYC, Intel Xeon).", "r²SCAN response to a field in VASP, 4 runs (100 atoms): 925 to 2,757 s each on 16 vCPUs (AMD EPYC, Intel Xeon).", "r²SCAN+rVV10 force constants in VASP, 4 runs (100 atoms): 386 to 870 s each on 16 vCPUs (AMD EPYC, Intel Xeon).", "r²SCAN+rVV10 elastic constants in VASP, 6 runs (100 atoms): 1,080 to 1,620 s each on 16 vCPUs (AMD EPYC).", "HSE06 levels in VASP, 4 runs (100 atoms): 125 to 176 s each on 16 vCPUs (AMD EPYC).", "r²SCAN optical spectrum in VASP, 4 runs (100 atoms): 324 to 1,046 s each on 16 vCPUs (AMD EPYC, Intel Xeon)."]}